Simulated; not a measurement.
{"formula": "V2Co9Ga", "space_group": "P4/mmm", "property": "plasma frequency and Fermi velocity", "method": {"name": "r²SCAN", "program": "The DFT code and BoltzTraP2 26.3.1", "known_error": "In our tests on 28 metals, its plasma frequencies missed the measured ones by 13% in the median and were mostly too high, most of all in the magnets Fe and FeSn, at 1.7 and 2.6 times the measured."}, "notes": ["BoltzTraP2 interpolated the bands from 164 irreducible k-points. The sums over the Fermi surface are at 300 K, without spin–orbit coupling. The plasma frequency is Drude's, unscreened. All electrons are taken to have one mean free path λ, which isn't calculated. Correlations that make electrons heavier are left out.", "These are the figures of the magnetic order that is given, and can change much with that order.", "The remaining notes are on the crystal's structure and ground state.", "r²SCAN puts the magnetic metals Cr, Fe and Co too low in energy beside many of their compounds, so one that has been made can seem unstable, most of all where that element is among its competing phases.", "r²SCAN can give a metal moments that are too large, or that the real one lacks, and can choose the wrong order."], "values": {"plasma_frequency_eV": 3.27, "rms_fermi_velocity_1e5_m_per_s": 2.51, "resistivity_times_mean_free_path_1e-16_ohm_m2": 12.8, "lowest_plasma_frequency_eV": 1.97, "highest_plasma_frequency_eV": 3.75, "resistivity_times_mean_free_path_along_best_axis_1e-16_ohm_m2": 9.54, "resistivity_times_mean_free_path_along_worst_axis_1e-16_ohm_m2": 40.3, "spin_polarisation_of_current_percent": -38}, "structure": {"cell": {"a": 3.619, "c": 10.11}, "sites": [["V", "2g", 0, 0, 0.3314], ["Co", "1c", 0.5, 0.5, 0], ["Co", "2e", 0, 0.5, 0.5], ["Co", "2h", 0.5, 0.5, 0.3328], ["Co", "4i", 0, 0.5, 0.1683], ["Ga", "1a", 0, 0, 0]], "relaxed_in": "r²SCAN", "starting_structure": "a calculated one from the Alexandria database"}, "ground_state": {"method": "r²SCAN", "program": "dft", "energy_above_hull_meV_per_atom": 107, "magnetic_order": "ferrimagnetic"}, "notes_on_the_results": {"notes": ["The plasma frequency is 3.75 eV in the ab plane and 1.97 along c, with a root mean square of 3.27.", "The resistivity times λ is 9.54 × 10⁻¹⁶ Ω m² in the ab plane and 40.3 along c, with a harmonic mean of 12.8.", "The mean plasma frequency is 1.83 eV for the majority spin and 2.71 eV for the minority spin, which add in squares. In these sums the two spins have 0.07 and 0.64 states per eV and atom, with root-mean-square velocities of 4.42 and 2.19 × 10⁵ m/s. With one relaxation time, the current's spin polarisation is 38%, in favour of the minority spin."]}, "run_times": {"this_property": ["r²SCAN single point with band energies, 3 runs (12 atoms, 726 k-points, spin-polarised): from 22 s (bands at 72 k-points) to 45 s (bands at 320 k-points) on 16 vCPUs (AMD EPYC), summing to 96 s.", "BoltzTraP2, band interpolation and Boltzmann transport, 2 runs (12 atoms, 24 bands): 8 s (72 irreducible k-points) and 9 s (164 irreducible k-points) on 4 vCPUs (AMD EPYC).", "Together these used 27 vCPU-minutes."]}}